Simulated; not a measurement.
{"formula": "Li4Ni2OF7", "space_group": "Cm", "property": "relaxed structure and formation energy", "method": {"name": "r²SCAN+U (U = 2.4 eV on Ni)", "program": "dft", "known_error": "On oxides and halides with a U in our tests, it missed measured formation enthalpies by 0.03 eV per atom and volumes by 1% on average. Its competing phases and elements may have used any of our builds. Put on one zero, their energies agreed within 0.13 meV per atom in nine of ten, but about one magnetic run in fifty ended in another state."}, "notes": ["The hull is built from a list of measured and predicted phases of these elements, in the same method. Most of those were relaxed by a learned potential and then loosely by DFT, which in a few left the potential's cell as it was.", "The energies of the metals with a U, and of O₂, F₂ and Cl₂, each have a shift that is fitted to measured formation enthalpies.", "In our tests on fluorides of Cr and Co, the method favoured the metal's higher valence by about 0.2 eV per metal atom, which bears on the energy above the hull.", "A label such as Li1 counts that element's sites, in the structure's order.", "The formation energy is relative to bcc Li, Ni's fitted energy, O₂'s fitted energy and F₂'s fitted energy.", "Our list of phases has no other structure of this formula, so none was compared.", "Its gap is called direct or indirect in the zone of the magnetic cell, which is twice as large as the crystal's primitive cell and folds its bands.", "In our tests on five chlorides and bromides, the gap in r²SCAN with a U was up to 1.5 eV too narrow. We have tested no fluoride, whose gap may be several eV too narrow.", "r²SCAN+U can choose the wrong magnetic order, or give one to a crystal that really has none."], "structure": {"cell": {"a": 10.13, "b": 5.892, "c": 5.771, "beta": 124.35}, "sites": [["Li", "2a", 0, 0, 0], ["Li", "2a", 0.024, 0, 0.5278], ["Li", "2a", 0.3914, 0, 0.1294], ["Li", "2a", 0.6148, 0, 0.8468], ["Ni", "4b", 0.2546, 0.2571, 0.4848], ["O", "2a", 0.7358, 0, 0.2546], ["F", "2a", 0.2497, 0, 0.2486], ["F", "2a", 0.2568, 0, 0.7247], ["F", "2a", 0.7599, 0, 0.7423], ["F", "4b", 0.0161, 0.2309, 0.2676], ["F", "4b", 0.4914, 0.2669, 0.7333]], "relaxed_in": "r²SCAN+U (U = 2.4 eV on Ni)", "before_relaxation": {"source": "a calculated one from the Alexandria database", "space_group": "Cm", "cell": {"a": 10.31, "b": 5.979, "c": 5.863, "beta": 124.32}, "sites": [["Li", "2a", 0, 0, 0], ["Li", "2a", 0.0248, 0, 0.5294], ["Li", "2a", 0.391, 0, 0.1307], ["Li", "2a", 0.614, 0, 0.8477], ["Ni", "4b", 0.2544, 0.2566, 0.4866], ["O", "2a", 0.7339, 0, 0.2556], ["F", "2a", 0.2495, 0, 0.2516], ["F", "2a", 0.2571, 0, 0.7252], ["F", "2a", 0.7593, 0, 0.7418], ["F", "4b", 0.0171, 0.2315, 0.269], ["F", "4b", 0.4896, 0.2673, 0.7312]]}}, "values": {"formation_energy_eV_per_atom": -2.568, "energy_above_hull_meV_per_atom": 81, "band_gap_eV": 1.39, "gap_is_direct": false, "least_direct_gap_eV": 1.41, "density_g_per_cm3": 3.44, "volume_Å3_per_atom": 10.16, "magnetic_order": "antiferromagnetic", "kind_of_order_is_decided_in_this_method": true, "net_moment_μB_per_formula_unit": 0.0, "dimensions_of_bonding": 3, "is_polar": true, "nearest_neighbours_Å": {"Li–F": 1.88, "Ni–O": 1.89}, "neighbours": {"Li1": "6 F at 1.99 to 2.09 Å [LiF₆ octahedron, angles 85 to 96°]", "Li2": "5 F (3 at 1.96 and 2 at 1.99 Å) and 1 O at 2.41 Å [LiF₅O octahedron, angles 81 to 102°]", "Li3": "4 F (2 at 1.90, 1 at 1.91 and 1 at 1.93 Å) [LiF₄ tetrahedron, angles 106 to 113°]", "Li4": "3 F at 1.88 Å and 1 O at 1.95 Å [LiF₃O tetrahedron, angles 105 to 113°]", "Ni": "1 O at 1.89 Å and 5 F at 1.98 to 2.04 Å [NiOF₅ octahedron, angles 84 to 98°]", "O": "2 Ni at 1.89 Å and 2 Li at 1.95 and 2.41 Å", "F1, F2 and F3": "2 Li at 1.88 to 2.09 Å and 2 Ni at 2.02 to 2.04 Å", "F4 and F5": "3 Li at 1.88 to 2.03 Å and 1 Ni at 1.98 to 2.00 Å"}, "shortest_distances_of_other_pairs_Å": {"Ni–Ni": 2.86, "Li–Li": 2.87, "Li–Ni": 2.91}, "lowest_mixture_of_other_formulas": [{"formula": "LiF", "space_group": "Fm-3m", "share_of_atoms": 0.571, "formation_energy_eV_per_atom": -3.182, "structure_is_from": "the Materials Project"}, {"formula": "NiF2", "space_group": "P4_2/mnm", "share_of_atoms": 0.321, "formation_energy_eV_per_atom": -2.309, "structure_is_from": "the Materials Project"}, {"formula": "Ni7O8", "space_group": "Fm-3m", "share_of_atoms": 0.076, "formation_energy_eV_per_atom": -1.166, "structure_is_from": "our own calculations"}, {"formula": "O2", "share_of_atoms": 0.031}], "energy_above_that_mixture_meV_per_atom": 81}, "notes_on_the_results": {"notes": ["DFT reaches this structure both by itself and after a learned potential has taken the relaxation's first steps. No distortion of lower symmetry was looked for, except any that an order of spins or orbitals brings, so the crystal may be unstable against one.", "Through its 0 to 1 O and 3 to 6 F, each Li shares edges with 0 to 2 Li and 0 to 4 Ni, and corners with 6 Li (Li–F/O–Li 119 to 128°) and 0 to 6 Ni. Through its 1 O and 5 F, Ni shares edges with 4 Li and 2 Ni, and corners with 6 Li.", "Occupations of the d shells' natural orbitals, out of 1 for each spin, with U = 2.4 eV on Ni: Ni, majority 1.00 × 5 and minority 1.00 × 2, 0.89, 0.17, 0.11."]}, "run_times": {"relaxation_and_ground_state": ["The learned potential PET-OMat, first guess at the structure, which DFT may not use (14 atoms): 11 s on 4 vCPUs (AMD EPYC).", "r²SCAN+U single point, 12 runs: from 9 s (14 atoms, 48 k-points, light settings) to 35 s (28 atoms, 24 k-points, spin-polarised, light settings) on 4 vCPUs (Intel Xeon), summing to 4.8 min.", "r²SCAN+U single point, 7 runs (spin-polarised): from 9 s (28 atoms, 24 k-points, light settings) to 40 s (28 atoms, 160 k-points) on 16 vCPUs (Intel Xeon), summing to 2.5 min.", "r²SCAN+U relaxation, 2 runs (14 atoms, spin-polarised): 9 s (48 k-points, 5 steps) and 43 s (5×5×5 k-mesh, 7 steps) on 16 vCPUs (Intel Xeon).", "r²SCAN+U single point with band energies, 2 runs (28 atoms, 160 k-points, spin-polarised): 18 s (bands at 39 k-points) and 87 s (bands at 78 k-points) on 16 vCPUs.", "Together these used 1.7 vCPU-hours."]}}